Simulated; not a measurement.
{"formula": "Sc4Ag3Ga", "space_group": "P4/mmm", "property": "Bader charges", "method": {"name": "r²SCAN, with Bader's analysis of the density", "program": "our DFT code", "known_error": "In our tests on over 100 crystals, our DFT code's and VASP's mean charges of an element differed by 0.01 e in the median, and by about 0.3 e at most, in perchlorates, where our DFT code's match a calculation with all the electrons."}, "notes": ["Sites are numbered by element in the order of the structure's list, and are given only where an element's atoms differ by 0.05 e or more.", "A Bader charge is not an oxidation state: in a salt it's usually smaller, and in an alloy it also counts how the atoms share the space.", "Our own script averages the atoms' charges, and gives any maximum of the density on a bond between two like atoms of a non-metal or metalloid to those atoms.", "Electrons between the atoms, as in an electride, count as an atom's unless the density has a maximum there."], "structure": {"cell": {"a": 3.401, "c": 13.569}, "sites": [["Sc", "2g", 0, 0, 0.1263], ["Sc", "2g", 0, 0, 0.379], ["Ag", "1c", 0.5, 0.5, 0], ["Ag", "2h", 0.5, 0.5, 0.2539], ["Ga", "1d", 0.5, 0.5, 0.5]], "relaxed_in": "r²SCAN", "starting_structure": "a calculated one from the Alexandria database"}, "values": {"mean_charges_e": {"Sc": 1.51, "Ag": -1.52, "Ga": -1.49}, "charges_of_unlike_sites_e": {"Sc1": 1.55, "Sc2": 1.48}, "mean_basin_volumes_Å3": {"Sc": 12.1, "Ag": 27.4, "Ga": 26.2}}, "ground_state": {"method": "r²SCAN", "program": "our DFT code", "energy_above_hull_meV_per_atom": 19, "magnetic_order": "none"}, "run_times": {"this_property": ["Our DFT code, r²SCAN single point with Bader charges (8 atoms, 600 k-points): 19 s on 4 vCPUs (AMD EPYC)."]}}